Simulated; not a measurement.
{"formula": "Zr8N5", "space_group": "P-4m2", "property": "surface energy and work function", "of": {"face": "(1 0 1)", "terminations": ["2 Zr, with Zr2N2 at 1.02 Å beneath it as cut", "Zr2N, with Zr2N2 at 1.00 Å beneath it as cut"]}, "method": {"name": "r²SCAN on a slab", "program": "dft", "known_error": "In our r²SCAN tests, work functions were 0.2 eV too low on average and up to 0.7 (37 faces of 16 crystals), and five elements' mean surface energies within 21% of measurement; compounds' are untested."}, "notes": ["The surface stress is rough: in our test on one face of a metal, it went from 0.8 to 1.9 N/m with the mesh and the thickness.", "The cut breaks 42.1 Zr–Zr (3.13 to 3.42 Å) and 12.6 Zr–N (2.28 to 2.39 Å) bonds per nm², for the two new faces together.", "The slab's two sides differ, so its energy and stress are their means, and any pair of numbers is in the order of the terminations.", "The slab is bare and stoichiometric. A learned potential (PET-OMat) chose its cut and starting positions, from which r²SCAN relaxed it, with its middle held. A reconstruction may have been missed, and no other thickness was tried."], "values": {"mean_surface_energy_J_per_m2": 2.21, "work_function_eV": [3.02, 2.81], "mean_tensile_surface_stress_averaged_over_directions_N_per_m": 1.6, "outer_atoms_move_out_from_slab_middle_A": [{"Zr": -0.1}, {"Zr": -0.14, "N": -0.09}]}, "structure": {"cell": {"a": 4.564, "c": 9.342}, "sites": [["Zr", "2e", 0, 0, 0.2421], ["Zr", "2f", 0.5, 0.5, 0.2561], ["Zr", "2g", 0, 0.5, 0.0135], ["Zr", "2g", 0, 0.5, 0.4858], ["N", "1a", 0, 0, 0], ["N", "1b", 0.5, 0.5, 0], ["N", "1c", 0.5, 0.5, 0.5], ["N", "2g", 0, 0.5, 0.2469]], "relaxed_in": "r²SCAN", "starting_structure": "a calculated one, made by putting other elements into a structure from the Materials Project or the Crystallography Open Database and relaxing it with the learned potential PET-OMat", "slab": {"atoms": 39, "thickness_A": 12.3, "surface_cell": {"a": 4.56, "b": 10.4, "gamma": 90.0}}}, "ground_state": {"method": "r²SCAN", "program": "dft", "energy_above_hull_meV_per_atom": 31, "magnetic_order": "none"}, "notes_on_the_results": {"notes": ["Another cut of this face gives 2.15 J/m², as the mean of its two sides."]}, "run_times": {"this_property": ["The learned potential PET-OMat, first guess at the structure, which DFT may not use (13 atoms): 10 s on 4 vCPUs (AMD EPYC).", "The learned potential PET-OMat, screening and relaxations of candidate slabs, 3 runs (at most 112 atoms): from 59 s (1 face) to 3.6 min (12 faces) on 16 vCPUs, summing to 5.9 min.", "r²SCAN relaxation in a fixed cell, 2 runs (cell with vacuum): 5 s (26 atoms, 64 k-points, 6 steps) and 5 s (39 atoms, 32 k-points, 5 steps) on one H100 GPU.", "r²SCAN relaxation in a fixed cell (26 atoms, 64 k-points, cell with vacuum, 5 steps): 88 s on 4 vCPUs (AMD EPYC 9R45).", "r²SCAN relaxation in a fixed cell, 2 runs (39 atoms, 32 k-points, cell with vacuum): 54 s (6 steps) and 96 s (7 steps) on 16 vCPUs (AMD EPYC).", "r²SCAN single point (39 atoms, 72 k-points, cell with vacuum): 5 s on one H100 GPU.", "r²SCAN single point, 6 runs: from 9 s (13 atoms, 1,008 k-points) to 82 s (39 atoms, 72 k-points, cell with vacuum) on 16 vCPUs, summing to 4.9 min.", "r²SCAN single point (26 atoms, 144 k-points, cell with vacuum): 3.6 min on 4 vCPUs (Intel Xeon Platinum 8488C).", "Together these used 3.9 vCPU-hours and 14 s of an H100.", "These runs were for 5 cuts of its faces together."]}}